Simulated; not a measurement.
{"formula": "Pd5Pt6Sb", "space_group": "Immm", "property": "plasma frequency and Fermi velocity", "method": {"name": "r²SCAN", "program": "The DFT code and BoltzTraP2 26.3.1", "known_error": "In our tests on 28 metals, its plasma frequencies missed the measured ones by 13% in the median and were mostly too high, most of all in the magnets Fe and FeSn, at 1.7 and 2.6 times the measured."}, "notes": ["The sums over the Fermi surface are at 300 K, without spin–orbit coupling. The plasma frequency is Drude's, unscreened. All electrons are taken to have one mean free path λ, which isn't calculated. Correlations that make electrons heavier are left out."], "caution": "Some of these results are doubtful; see the notes after them.", "structure": {"cell": {"a": 3.982, "b": 7.982, "c": 11.681}, "sites": [["Pd", "2a", 0, 0, 0], ["Pd", "4i", 0, 0, 0.3339], ["Pd", "4j", 0.5, 0, 0.1668], ["Pt", "4h", 0, 0.2546, 0.5], ["Pt", "8l", 0, 0.2498, 0.1674], ["Sb", "2d", 0.5, 0, 0.5]], "relaxed_in": "r²SCAN", "starting_structure": "a calculated one from the Alexandria database"}, "values": {"plasma_frequency_eV": 4.02, "rms_fermi_velocity_1e5_m_per_s": 2.81, "resistivity_times_mean_free_path_1e-16_ohm_m2": 9.83, "lowest_plasma_frequency_eV": 3.72, "highest_plasma_frequency_eV": 4.29, "resistivity_times_mean_free_path_along_best_axis_1e-16_ohm_m2": 8.88, "resistivity_times_mean_free_path_along_worst_axis_1e-16_ohm_m2": 11.4}, "ground_state": {"method": "r²SCAN", "program": "dft", "energy_above_hull_meV_per_atom": 41, "magnetic_order": "none"}, "notes_on_the_results": {"notes": ["The plasma frequency is 4.29 eV along a, 4.03 along b and 3.72 along c, with a root mean square of 4.02. On their own k-mesh, these sums have 1.21 states per eV and atom at the Fermi level.", "The resistivity times λ is 8.88 × 10⁻¹⁶ Ω m² along a, 9.54 along b and 11.4 along c, with a harmonic mean of 9.83.", "A check of the slopes at some points suggests that the interpolation makes the plasma frequency about 4% too low."]}, "run_times": {"this_property": ["r²SCAN single point with band energies, 26 runs (12 atoms, 288 k-points): from 8 s (bands at 76 k-points) to 70 s (bands at 820 k-points) on 16 vCPUs, summing to 15 min.", "BoltzTraP2, band interpolation and Boltzmann transport, 4 runs (12 atoms, 10 bands): from 4 s (76 irreducible k-points) to 12 s (1,272 irreducible k-points) on 4 vCPUs (Intel Xeon), summing to 30 s.", "BoltzTraP2, band interpolation and Boltzmann transport, 2 runs (12 atoms, 10 bands): 51 s (3,449 irreducible k-points) and 5.5 min (9,837 irreducible k-points) on 32 vCPUs (AMD EPYC).", "Together these used 7.4 vCPU-hours."]}}